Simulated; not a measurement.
{"formula": "Mg3Au2Zn", "space_group": "P4/mmm", "property": "orbital make-up of the electronic states", "method": {"name": "r²SCAN, with Löwdin's projections of the states", "program": "our DFT code", "known_error": "In our tests on 61 crystals, our DFT code and VASP agreed within 0.05 eV on a centre and 1 point on a share nine times in ten, but another choice of orbitals often changes a share by 10 to 60% of itself, and typically moves a centre by 0.1 eV, or by 0.3 for an early metal's d and 0.7 for a metal's p."}, "notes": ["Our DFT code projects the states on free atoms' orbitals, made orthogonal by Löwdin's method, and our own script averages over energy, so counts and shares are approximate.", "A shell's centre is the mean energy of the middle 80% of its filled states, over all its element's atoms, and its marks are the means around their 10% and 90% points. Its count includes its share of the bonds, so a formally empty shell has one too.", "In our tests against measurement (in arXiv:1505.05245 and arXiv:2007.11150), r²SCAN put the d states of Zn and Cd 1.6 to 3.2 eV too high.", "Energies are from the Fermi level, and states are counted down to −12 eV, or −17 for Zn 3d. A shell may have gaps between its marks, so its centre is a mean and needn't be a level. Weight in a distant band can pull a mark far out, and the centre too.", "Densities of states are of both spins, and are converged to about 5%, except beside narrow peaks and in dips. Those at the Fermi level are averaged over about 0.1 eV, so beside a steep edge they take in its tail.", "These states are calculated without spin–orbit coupling, which would split Au 5d."], "caution": "Some of these results are doubtful; see the notes after them.", "structure": {"cell": {"a": 3.312, "c": 9.543}, "sites": [["Mg", "1a", 0, 0, 0], ["Mg", "2g", 0, 0, 0.3302], ["Au", "2h", 0.5, 0.5, 0.1693], ["Zn", "1d", 0.5, 0.5, 0.5]], "relaxed_in": "r²SCAN", "starting_structure": "a calculated one from the Alexandria database"}, "values": {"filled_shells": {"Au 5d": {"electrons_per_atom": 9.8, "centre_eV": -5.17, "lower_mark_eV": -6.1, "upper_mark_eV": -4.1}, "Zn 3d": {"electrons_per_atom": 10.0, "centre_eV": -7.72, "lower_mark_eV": -7.9, "upper_mark_eV": -7.5}}, "states_at_the_fermi_level_per_eV_per_atom": 0.27, "mean_states_per_eV_per_atom_in_ranges_from_the_fermi_level": {"−1.5 to 0 eV": 0.28, "−0.3 to 0 eV": 0.26, "0 to 0.3 eV": 0.29, "0 to 1.5 eV": 0.28}, "shares_at_the_fermi_level_percent": {"Au 5d": 5, "the rest": 94}, "states_at_the_fermi_level_per_eV_per_atom_of_its_element": {"Au 5d": 0.044, "Zn 3d": 0.004}}, "ground_state": {"method": "r²SCAN", "program": "our DFT code", "energy_above_hull_meV_per_atom": 36, "magnetic_order": "none"}, "notes_on_the_results": {"notes": ["Within 1.5 eV of the Fermi level the density of states, per eV and atom and averaged over about 0.1 eV, is highest (0.31) at the lower end of that range. Within 1.5 eV of the Fermi level it is lowest (0.25) at −0.15 eV.", "The rest of the states lies in shells that aren't named, such as most elements' outer s, or in no orbital, as between the atoms. At the Fermi level it is so large that the named shells are a poor description. Most metals' empty p shells aren't projected on, so their neighbours' counts and shares take in part of that weight.", "The remaining notes are on the crystal's structure and ground state.", "Another structure of this formula, one from Alexandria in space group Cmmm, lies 8 meV per atom below the crystal."]}, "run_times": {"this_property": ["Our DFT code, r²SCAN single point with density of states (6 atoms, 484 k-points, 2,800-point k-mesh for the density of states): 33 s on 4 vCPUs (Intel Xeon)."]}}